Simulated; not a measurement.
{"formula": "Rb3Li2TiF9", "space_group": "P-3m1", "property": "relaxed structure and formation energy", "method": {"name": "r²SCAN", "program": "dft", "known_error": "On oxides and halides in our tests, it missed measured formation enthalpies by 0.07 eV per atom and volumes by 1% on average. Its competing phases and elements may have used any of our builds. Put on one zero, their energies agreed within 0.13 meV per atom in nine of ten, but about one magnetic run in fifty ended in another state."}, "notes": ["A learned potential took the relaxation's first steps, and DFT finished it. No distortion of lower symmetry was looked for, except any that an order of spins or orbitals brings, so the crystal may be unstable against one.", "The hull is built from a list of measured and predicted phases of these elements, in the same method. Most of those were relaxed by a learned potential and then loosely by DFT, which in a few left the potential's cell as it was.", "In our tests the cohesive energies of 22 transition metals missed by 0.4 eV per atom on average, and a compound carries its elements' errors in proportion.", "A label such as Rb1 counts that element's sites, in the structure's order.", "The formation energy is relative to bcc Rb, bcc Li, ω-Ti (lower in r²SCAN than its usual form) and F₂ molecules.", "Our list of phases has no other structure of this formula, so none was compared.", "The gap of a halide in r²SCAN is typically 25 to 35% too narrow, by our tests."], "structure": {"cell": {"a": 5.876, "c": 7.453}, "sites": [["Rb", "1a", 0, 0, 0], ["Rb", "2d", "1/3", "2/3", 0.3094], ["Li", "2d", "1/3", "2/3", 0.9035], ["Ti", "1b", 0, 0, 0.5], ["F", "3e", 0.5, 0, 0], ["F", "6i", 0.1506, 0.8494, 0.6447]], "relaxed_in": "r²SCAN", "before_relaxation": {"source": "a calculated one from the Alexandria database", "space_group": "P-3m1", "cell": {"a": 6.012, "c": 7.673}, "sites": [["Rb", "1a", 0, 0, 0], ["Rb", "2d", "1/3", "2/3", 0.3093], ["Li", "2d", "1/3", "2/3", 0.9085], ["Ti", "1b", 0, 0, 0.5], ["F", "3e", 0.5, 0, 0], ["F", "6i", 0.1487, 0.8513, 0.6424]]}}, "values": {"formation_energy_eV_per_atom": -3.33, "energy_above_hull_meV_per_atom": 22, "cohesive_energy_eV_per_atom": 4.53, "band_gap_eV": 3.92, "gap_is_direct": true, "least_direct_gap_eV": 3.92, "density_g_per_cm3": 3.65, "volume_Å3_per_atom": 14.85, "magnetic_order": "none", "dimensions_of_bonding": 3, "is_polar": false, "nearest_neighbours_Å": {"Li–F": 1.84, "Ti–F": 1.87, "Rb–F": 2.86}, "neighbours": {"Rb1": "12 F (6 at 2.94 and 6 at 3.06 Å) [RbF₁₂ cuboctahedron]", "Rb2": "12 F (3 at 2.86, 6 at 2.96 and 3 at 3.12 Å) and 1 Li at 3.02 Å [RbF₁₂ cuboctahedron]", "Li": "6 F (3 at 1.84 and 3 at 2.68 Å) [LiF₆ octahedron, uneven bonds, angles 74 to 106°]", "Ti": "6 F at 1.87 Å [TiF₆ octahedron]", "F1": "2 Li at 1.84 Å (180° apart) and 4 Rb (2 at 2.86 and 2 at 2.94 Å)", "F2": "1 Ti at 1.87 Å, 1 Li at 2.68 Å and 4 Rb (2 at 2.96, 1 at 3.06 and 1 at 3.12 Å)"}, "shortest_distances_of_other_pairs_Å": {"Rb–Ti": 3.68, "Li–Li": 3.68}, "lowest_mixture_of_other_formulas": [{"formula": "Rb2TiF6", "space_group": "P-3m1", "share_of_atoms": 0.6, "formation_energy_eV_per_atom": -3.539, "structure_is_by_analogy": true}, {"formula": "LiF", "space_group": "Fm-3m", "share_of_atoms": 0.267, "formation_energy_eV_per_atom": -3.171, "structure_is_from": "the Materials Project"}, {"formula": "RbF", "space_group": "Fm-3m", "share_of_atoms": 0.133, "formation_energy_eV_per_atom": -2.87, "structure_is_from": "the Materials Project"}], "energy_above_that_mixture_meV_per_atom": 22}, "notes_on_the_results": {"notes": ["Through its 6 F, Li shares corners with 3 Li (Li–F–Li 180°) and 3 Ti. Through its 6 F, Ti shares corners with 6 Li. That count leaves out Rb.", "No moments survive from a start with parallel spins.", "The band gap is direct, at Γ. The valence bands are as high at A, to within 0.01 eV."]}, "run_times": {"relaxation_and_ground_state": ["The learned potential PET-MAD, first guess at the structure, which DFT may not use (15 atoms): 11 s on 4 vCPUs (AMD EPYC).", "r²SCAN single point, 2 runs (15 atoms): 19 s (48 k-points, spin-polarised) and 22 s (240 k-points) on 4 vCPUs (Intel Xeon).", "r²SCAN relaxation (15 atoms, 48 k-points, 5 steps): 12 s on 4 vCPUs (Intel Xeon).", "r²SCAN single point with band energies, 2 runs (15 atoms, 48 k-points): 9 s (bands at 26 k-points) and 17 s (bands at 39 k-points) on 4 vCPUs (Intel Xeon).", "Together these used 6.0 vCPU-minutes."]}}